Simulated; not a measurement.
{"formula": "Ba3MgFe2O9", "space_group": "P-3m1", "property": "magnetic ground state among collinear orders", "method": {"name": "r²SCAN+U (U = 2.5 eV on Fe)", "program": "dft", "known_error": "On oxides and halides with a U in our tests, it told rightly whether a magnet has a net moment or is an antiferromagnet in 158 of 184, missed measured ordered moments by 0.3 μB on average, and gave an order to 10 of 11 that really have none. Its competing phases and elements may have used one too. Put on one zero, their energies agreed within 0.13 meV per atom in nine of ten, but about one magnetic run in fifty ended in another state."}, "notes": ["The moments are spins alone, and a site's is that within a sphere whose radius is about 0.4 of its atom's shortest bond.", "A label such as O2 counts that element's sites, in the structure's order.", "Moments that are too large can reverse the polarisation's sign, as they do in iron."], "caution": "Some of these results are doubtful; see the notes after them.", "structure": {"cell": {"a": 5.611, "c": 6.9}, "sites": [["Ba", "1a", 0, 0, 0], ["Ba", "2d", "1/3", "2/3", 0.3295], ["Mg", "1b", 0, 0, 0.5], ["Fe", "2d", "1/3", "2/3", 0.8278], ["O", "3e", 0.5, 0, 0], ["O", "6i", 0.1758, 0.8242, 0.6799]], "relaxed_in": "r²SCAN+U (U = 2.5 eV on Fe)", "starting_structure": "a calculated one from the Alexandria database"}, "values": {"magnetic_order": "ferromagnetic", "kind_of_order_is_decided_in_this_method": true, "net_moment_μB_per_formula_unit": 6.37, "magnetisation_T": 0.39, "site_moments_μB": {"Fe": 2.98, "O2": -0.04}, "spin_polarisation_at_fermi_level_percent": -41, "list_of_orders": [{"order": "parallel spins", "energy_meV_per_magnetic_atom": 0}, {"order": "spins opposed in none of the Fe–Fe pairs at 4.02 Å and all at 5.56 Å", "energy_meV_per_magnetic_atom": 11.0}, {"order": "spins opposed in 1/6 of the Fe–Fe pairs at 4.02 Å and 1/3 at 5.56 Å", "energy_meV_per_magnetic_atom": 19.7}, {"order": "spins opposed in 1/3 of the Fe–Fe pairs at 4.02 Å and 2/3 at 5.56 Å", "energy_meV_per_magnetic_atom": 33}, {"order": "spins opposed in all of the Fe–Fe pairs at 4.02 Å and all at 5.56 Å", "energy_meV_per_magnetic_atom": 82}]}, "ground_state": {"method": "r²SCAN+U", "program": "dft", "energy_above_hull_meV_per_atom": 87}, "notes_on_the_results": {"notes": ["By their coarse meshes of k-points, the list's energies can be several meV off.", "The polarisation is averaged over about 0.1 eV, and is negative since it favours the minority spin.", "The pairs that O bridges at over 140° are Fe–O–Fe at 4.02 Å (180°).", "This is the lowest state found from 15 collinear starts. The list's distances and energies, per Fe, are from rougher runs with fewer k-points, on the structure relaxed from parallel spins. With the full k-points, and relaxed only where that promised a gain, the best other state lies 9.5 meV per Fe higher. The list leaves out further states, from +36 up.", "The electrons with a U may settle in several states, and this is the lowest that a search found in this cell.", "It isn't a half-metal: the minority spin has a gap of 1.54 eV, but the Fermi level lies 0.07 eV below it.", "The crystal comes out as a metal with its U, which suits insulators: a U favours moments, and an order of charges or orbitals that would open a gap can be missed."]}}